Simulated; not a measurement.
{"formula": "NaCu2NbS4", "space_group": "Ama2", "property": "Bader charges", "method": {"name": "r²SCAN, with Bader's analysis of the density", "program": "our DFT code", "known_error": "In our tests on over 100 crystals, our DFT code's and VASP's mean charges of an element differed by 0.01 e in the median, and by about 0.3 e at most, in perchlorates, where our DFT code's match a calculation with all the electrons."}, "notes": ["Sites are numbered by element in the order of the structure's list, and are given only where an element's atoms differ by 0.05 e or more.", "A Bader charge is not an oxidation state: in a salt it's usually smaller, and in an alloy it also counts how the atoms share the space.", "Our own script averages the atoms' charges, and gives any maximum of the density on a bond between two like atoms of a non-metal or metalloid to those atoms.", "The remaining notes are on the crystal's structure and ground state.", "r²SCAN puts Cu's and Ag's filled d levels too high, so such a compound's gap is typically 0.6 to 1.1 eV too narrow, and can close."], "structure": {"cell": {"a": 7.526, "b": 18.361, "c": 5.542}, "sites": [["Na", "4b", 0.25, 0.171, 0], ["Cu", "4a", 0, 0, 0.0813], ["Cu", "4b", 0.25, 0.3971, 0.0673], ["Nb", "4b", 0.25, 0.3896, 0.5653], ["S", "4b", 0.25, 0.2936, 0.3066], ["S", "4b", 0.25, 0.4958, 0.3324], ["S", "8c", 0.0045, 0.3962, 0.8142]], "relaxed_in": "r²SCAN", "starting_structure": "a calculated one from the Materials Project"}, "values": {"mean_charges_e": {"Na": 0.9, "Cu": 0.49, "Nb": 1.79, "S": -0.92}, "charges_of_unlike_sites_e": {"S1": -1.0, "S2": -0.86, "S3": -0.91}, "mean_basin_volumes_Å3": {"Na": 11.0, "Cu": 13.8, "Nb": 14.0, "S": 32.7}}, "ground_state": {"method": "r²SCAN", "program": "our DFT code", "energy_above_hull_meV_per_atom": 24, "magnetic_order": "none"}, "notes_on_the_results": {"notes": ["The basins leave out 4% of the cell, where the density is under 0.001 electrons per bohr³."]}, "run_times": {"this_property": ["Our DFT code, r²SCAN single point with Bader charges (16 atoms, 135 k-points): 50 s on 4 vCPUs (AMD EPYC)."]}}